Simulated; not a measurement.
{"formula": "La2Ti3O9", "space_group": "P6_3/m", "property": "effective masses", "method": {"name": "r²SCAN without spin–orbit coupling or phonons, as the bare bands' conductivity masses, averaged over each edge's carriers at 300 K", "program": "The DFT code and BoltzTraP2 26.3.1"}, "notes": ["A carrier's mass is the harmonic mean over directions.", "The distance to the next band is the least at one k-point, among the states within 0.1 eV of the edge.", "The remaining notes are on the crystal's structure and ground state.", "In a wide-gap oxide of Ti, V, Nb, Ta, Mo or W, the gap in r²SCAN is typically 0 to 15% below the measured edge of absorption, by our tests."], "caution": "Some of these results are doubtful; see the notes after them.", "values": {"electron_mass_mₑ": 12, "electron_masses_by_direction_mₑ": {"in the ab plane": 17, "along c": 8.0}, "electron_density_of_states_mass_mₑ": 17, "effective_density_of_conduction_states_at_300_K_per_cm3": 1.8e+21, "conduction_bottom_at": "A", "distance_to_the_next_conduction_band_eV": 0.0, "hole_mass_mₑ": 3.9, "hole_masses_by_direction_mₑ": {"in the ab plane": 5.0, "along c": 2.7}, "hole_density_of_states_mass_mₑ": 5.7, "effective_density_of_valence_states_at_300_K_per_cm3": 3.5e+20, "valence_top_at": "K", "distance_to_the_next_valence_band_eV": 0.03}, "structure": {"cell": {"a": 6.924, "c": 10.632}, "sites": [["La", "4f", "1/3", "2/3", 0.0452], ["Ti", "6h", 0.3094, 0.0789, 0.25], ["O", "6h", 0.076, 0.7937, 0.25], ["O", "12i", 0.0642, 0.6202, 0.61]], "relaxed_in": "r²SCAN", "starting_structure": "a calculated one from the Materials Project"}, "ground_state": {"method": "r²SCAN", "program": "dft", "energy_above_hull_meV_per_atom": 139, "magnetic_order": "none"}, "notes_on_the_results": {"notes": ["Two bands meet at the conduction bottom, to within 5 meV.", "The remaining notes are on the crystal's structure and ground state.", "Another structure of this formula, one from the Materials Project in space group C2, lies 109 meV per atom below the crystal."], "on_the_method": {"known_error": "We have no test on bands as narrow as its electrons' and holes', whose masses depend strongly on the functional, and whose real carriers often hop as small polarons."}}, "run_times": {"this_property": ["r²SCAN single point with band energies, 5 runs (28 atoms, 48 k-points): from 9 s (bands at 24 k-points) to 70 s (bands at 320 k-points) on 16 vCPUs (AMD EPYC), summing to 3.1 min.", "BoltzTraP2, band interpolation and Boltzmann transport (28 atoms, 15 bands, 252 irreducible k-points): 9 s on 4 vCPUs (AMD EPYC).", "Together these used 51 vCPU-minutes."]}}